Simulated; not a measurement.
{"formula": "FeAgZn", "space_group": "P4/nmm", "property": "relaxed structure and formation energy", "method": {"name": "r²SCAN", "program": "dft", "known_error": "On magnetic metals in our tests, it missed measured formation enthalpies by 0.08 eV per atom and volumes by 2% on average. Its competing phases and elements may have used any of our builds. Put on one zero, their energies agreed within 0.13 meV per atom in nine of ten, but about one magnetic run in fifty ended in another state."}, "notes": ["A learned potential took the relaxation's first steps, and DFT finished it. No distortion of lower symmetry was looked for, except any that an order of spins or orbitals brings, so the crystal may be unstable against one.", "The hull is built from a list of measured and predicted phases of these elements, in the same method. Most of those were relaxed by a learned potential and then loosely by DFT, which in a few left the potential's cell as it was.", "In our tests the cohesive energies of 22 transition metals missed by 0.4 eV per atom on average, and a compound carries its elements' errors in proportion.", "The states at the Fermi level are averaged over about 0.1 eV.", "The formation energy is relative to ferromagnetic bcc Fe, fcc Ag and hcp Zn.", "Our list of phases has no other structure of this formula, so none was compared.", "r²SCAN puts the magnetic metals Cr, Fe and Co too low in energy beside many of their compounds, so one that has been made can seem unstable, most of all where that element is among its competing phases. In our tests, the formation energies of CoSb, Co₂P, Zr₂Co, HfCo₂, FeGe, FeSi and Cr₃Si lay about 0.1 to 0.2 eV per atom above measured ones, but those of Pt's alloys with Cr or Fe (CrPt₃, FePt, FePt₃ and Fe₃Pt) lay about as far below.", "r²SCAN can give a metal moments that are too large, or that the real one lacks, and can choose the wrong order."], "structure": {"origin_choice": 2, "cell": {"a": 3, "c": 9.52}, "sites": [["Fe", "2c", 0.25, 0.25, 0.0626], ["Ag", "2c", 0.25, 0.25, 0.395], ["Zn", "2c", 0.25, 0.25, 0.783]], "relaxed_in": "r²SCAN", "before_relaxation": {"source": "a calculated one from the Alexandria database", "space_group": "P4/nmm", "origin_choice": 2, "cell": {"a": 2.975, "c": 9.816}, "sites": [["Fe", "2c", 0.25, 0.25, 0.0614], ["Ag", "2c", 0.25, 0.25, 0.3942], ["Zn", "2c", 0.25, 0.25, 0.7876]]}}, "values": {"formation_energy_eV_per_atom": 0.018, "energy_above_hull_meV_per_atom": 51, "cohesive_energy_eV_per_atom": 2.98, "band_gap_eV": 0.0, "states_at_fermi_level_per_eV_per_atom": 0.43, "unenhanced_sommerfeld_coefficient_mJ_per_K2_per_mol_of_atoms": 1.01, "density_g_per_cm3": 8.88, "volume_Å3_per_atom": 14.28, "magnetic_order": "antiferromagnetic", "kind_of_order_is_decided_in_this_method": true, "net_moment_μB_per_formula_unit": 0.0, "dimensions_of_bonding": 3, "is_polar": false, "nearest_neighbours_Å": {"Fe–Fe": 2.43, "Fe–Zn": 2.58, "Ag–Zn": 2.72}, "neighbours": {"Fe": "4 Fe at 2.43 Å and 5 Zn (4 at 2.58 and 1 at 2.66 Å)", "Ag": "4 Zn at 2.72 Å and 8 Ag (4 at 2.92 and 4 at 3.00 Å)", "Zn": "5 Fe (4 at 2.58 and 1 at 2.66 Å), 4 Ag at 2.72 Å and 4 Zn at 3.00 Å"}, "shortest_distances_of_other_pairs_Å": {"Fe–Ag": 3.16}, "lowest_mixture_of_other_formulas": [{"formula": "Ag6Zn7", "space_group": "R-3m", "share_of_atoms": 0.542, "formation_energy_eV_per_atom": -0.052, "structure_is_from": "Alexandria"}, {"formula": "Fe", "share_of_atoms": 0.333}, {"formula": "Ag2Zn", "space_group": "P-62m", "share_of_atoms": 0.125, "formation_energy_eV_per_atom": -0.038, "structure_is_from": "Alexandria"}], "energy_above_that_mixture_meV_per_atom": 51}, "run_times": {"relaxation_and_ground_state": ["The learned potential PET-OMat, first guess at the structure, which DFT may not use (6 atoms): 11 s on 4 vCPUs (AMD EPYC).", "r²SCAN single point, 10 runs: from 8 s (6 atoms, 128 k-points, spin-polarised) to 36 s (12 atoms, 196 k-points, spin-polarised, light settings) on 4 vCPUs (AMD EPYC), summing to 3.0 min.", "r²SCAN single point, 4 runs (spin-polarised): from 15 s (12 atoms, 216 k-points, light settings) to 23 s (24 atoms, 128 k-points, light settings) on 16 vCPUs (AMD EPYC), summing to 74 s.", "r²SCAN relaxation, 5 runs (spin-polarised): from 11 s (6 atoms, 486 k-points, 6 steps) to 22 s (12 atoms, 240 k-points, 6 steps) on 16 vCPUs (AMD EPYC), summing to 76 s.", "r²SCAN single point (6 atoms, 392 k-points, spin-polarised, light settings): 52 s on 4 vCPUs (AMD EPYC).", "r²SCAN single point with band energies (12 atoms, 576 k-points, bands at 155 k-points, spin-polarised): 23 s on 16 vCPUs (Intel Xeon).", "Together these used 62 vCPU-minutes."]}}